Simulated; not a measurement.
{"formula": "Ca2YbSb2", "space_group": "P-3m1", "property": "spin–orbit splittings at the band edges", "method": {"name": "r²SCAN with spin–orbit coupling", "program": "dft", "known_error": "In our tests on 11 semiconductors with no atom heavier than tellurium, r²SCAN's split-off energies were typically 5% under the measured ones (in Carrier and Wei, arXiv:cond-mat/0403409), while its gaps are usually too narrow, and its spin splittings have had only one test against measurement (Sakano et al., arXiv:1205.3005)."}, "notes": ["The bands, and so the gap, were made self-consistent with spin–orbit coupling, with no atom moved.", "The remaining notes are on the crystal's structure and ground state.", "r²SCAN binds trivalent Yb too weakly, by about 0.6 eV for each Yb atom beyond its usual error, and divalent YbCl₂ by 0.4, in our tests against measurement.", "r²SCAN puts ytterbium's filled 4f states too high, so the real gap may be much wider than r²SCAN's.", "With spin–orbit coupling a gap in r²SCAN+rVV10 is usually too narrow, so it needn't be nearer the real one than the gap without."], "values": {"r²SCAN_gap_without_the_coupling_eV": 0.14, "r²SCAN_gap_with_the_coupling_eV": 0.0}, "structure": {"cell": {"a": 5.091, "c": 7.269}, "sites": [["Ca", "2d", "1/3", "2/3", 0.3362], ["Yb", "1a", 0, 0, 0], ["Sb", "2d", "1/3", "2/3", 0.7833]], "relaxed_in": "r²SCAN+rVV10", "starting_structure": "a guess, made by putting other elements into another crystal's structure, and relaxing or resizing it with learned potentials"}, "ground_state": {"method": "r²SCAN+rVV10", "program": "dft", "energy_above_hull_meV_per_atom": 87, "magnetic_order": "none"}, "notes_on_the_results": {"notes": ["With the coupling any gap is under 0.05 eV in this functional, so there are no band edges to tell of.", "The remaining notes are on the crystal's structure and ground state.", "Spin–orbit coupling takes the ground state's density of states at the Fermi level from 0.00 to 4.69 per eV per atom."]}, "run_times": {"this_property": ["r²SCAN single point, 2 runs (5 atoms): 8 s (72 k-points) and 16 s (288 k-points) on 4 vCPUs (Intel Xeon).", "r²SCAN single point with band energies, 2 runs (5 atoms, 144 k-points): 10 s (bands at 9 k-points) and 27 s (bands at 98 k-points) on 4 vCPUs (Intel Xeon).", "r²SCAN+SOC single point with band energies (5 atoms, 108 k-points, with a search for the band edges over many further k-points): 13 s on 16 vCPUs (Intel Xeon).", "Together these used 7.5 vCPU-minutes."]}}